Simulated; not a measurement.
{"formula": "CaAu2Zn2", "space_group": "I4/mmm", "property": "orbital make-up of the electronic states", "method": {"name": "r²SCAN, with Löwdin's projections of the states", "program": "our DFT code", "known_error": "In our tests on 61 crystals, our DFT code and VASP agreed within 0.05 eV on a centre and 1 point on a share nine times in ten, but another choice of orbitals often changes a share by 10 to 60% of itself, and typically moves a centre by 0.1 eV, or by 0.3 for an early metal's d and 0.7 for a metal's p."}, "notes": ["Our DFT code projects the states on free atoms' orbitals, made orthogonal by Löwdin's method, and our own script averages over energy, so counts and shares are approximate.", "A shell's centre is the mean energy of the middle 80% of its filled states, over all its element's atoms, and its marks are the means around their 10% and 90% points. Its count includes its share of the bonds, so a formally empty shell has one too.", "In our tests against measurement (in arXiv:1505.05245 and arXiv:2007.11150), r²SCAN put the d states of Zn and Cd 1.6 to 3.2 eV too high.", "Energies are from the Fermi level, and states are counted down to −12 eV, or −17 for Zn 3d. A shell may have gaps between its marks, so its centre is a mean and needn't be a level. Weight in a distant band can pull a mark far out, and the centre too.", "Densities of states are of both spins, and are converged to about 5%, except beside narrow peaks and in dips. Those at the Fermi level are averaged over about 0.1 eV, so beside a steep edge they take in its tail.", "The empty d shell of Ca is projected on for the shares, and not for the counts.", "The d shell of Ca is wide enough to take in part of the neighbours' states, so its weight at the Fermi level can be too high.", "These states are calculated without spin–orbit coupling, which would split Au 5d."], "caution": "Some of these results are doubtful; see the notes after them.", "values": {"filled_shells": {"Au 5d": {"electrons_per_atom": 9.8, "centre_eV": -4.79, "lower_mark_eV": -6.4, "upper_mark_eV": -3.8}, "Zn 3d": {"electrons_per_atom": 10.0, "centre_eV": -7.58, "lower_mark_eV": -7.9, "upper_mark_eV": -6.6}}, "states_at_the_fermi_level_per_eV_per_atom": 0.32, "mean_states_per_eV_per_atom_in_ranges_from_the_fermi_level": {"−1.5 to 0 eV": 0.3, "−0.3 to 0 eV": 0.37, "0 to 0.3 eV": 0.32, "0 to 1.5 eV": 0.39}, "shares_at_the_fermi_level_percent": {"Ca 3d": 26, "Au 5d": 7, "Zn 3d": 1, "the rest": 67}, "states_at_the_fermi_level_per_eV_per_atom_of_its_element": {"Ca 3d": 0.42, "Au 5d": 0.055, "Zn 3d": 0.005}}, "structure": {"cell": {"a": 4.695, "c": 9.121}, "sites": [["Ca", "2a", 0, 0, 0], ["Au", "4d", 0, 0.5, 0.25], ["Zn", "4e", 0, 0, 0.3668]], "relaxed_in": "r²SCAN", "starting_structure": "a calculated one from the Alexandria database"}, "ground_state": {"method": "r²SCAN", "program": "our DFT code", "energy_above_hull_meV_per_atom": 62, "magnetic_order": "none"}, "notes_on_the_results": {"notes": ["Within 1.5 eV of the Fermi level the density of states, per eV and atom and averaged over about 0.1 eV, is highest (0.43) at +1.05 eV. Within 1.5 eV of the Fermi level it is lowest (0.24) at −1.10 eV.", "The rest of the states lies in shells that aren't named, such as most elements' outer s, or in no orbital, as between the atoms. At the Fermi level it is so large that the named shells are a poor description. Most metals' empty p shells aren't projected on, so their neighbours' counts and shares take in part of that weight.", "The remaining notes are on the crystal's structure and ground state.", "The crystal lies 62 meV per atom above another structure of this formula, one from OQMD in space group I4/mmm too but with its atoms arranged differently."]}, "run_times": {"this_property": ["Our DFT code, r²SCAN single point with density of states, 2 runs (5 atoms, 9×9×9 k-mesh, 16×16×16 k-mesh for the density of states): 34 to 35 s each on 4 vCPUs (Intel Xeon).", "Of these, the runs added for the analysis of the shells (methods run: r²SCAN) used 2.3 vCPU-minutes.", "Of these, the runs added for the analysis of the Fermi level (methods run: r²SCAN) used 2.3 vCPU-minutes.", "A calculation may also rest on runs that weren't added for it."]}}